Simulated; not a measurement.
{"material": "amorphous HfTiO₄ on 4H-SiC", "family": "amorphous insulators on GaN and silicon carbide", "design": {"channel": "4H-SiC", "host": "Hf", "guest": "Ti", "share": 0.5, "nitrogen": 0}, "what": "one cell of amorphous HfTiO₄", "formula": "Hf17Ti17O68", "method": "Quenched from the melt with the learned potential PET-MAD, which also gave the vibrations, and relaxed with its cell in r²SCAN (our DFT code). The gap with vibrations is from one snapshot, so its difference from the gap at rest is noisy. A gap is at Γ. It passes over one filled level for every 20 anions, and up to as many empty ones that are spread over fewer than ten atoms. The optical permittivity is from r²SCAN in VASP.", "check_against_measurements": {"summary": "Barriers for holes were compared with 18 photoemission values from three groups, mostly of simple oxides on GaN. A change of insulator within one group's values was 0.63 eV off, against 1.03 eV for predicting no change, but among the metal oxides alone it was hardly better than predicting no change. Barriers for electrons failed the same check (1.6 eV off, no better than no change), and oxynitrides, the interface's own dipole and the other properties are unchecked.", "properties": {"barrier for holes": {"bar": "missed, with an error in a change of 0.63 eV, where 0.5 was allowed and predicting no change gives 1.03", "least_change_taken_as_resolved": "0.65 eV"}}, "failed": {"barrier for electrons": "an error in a change of 1.63 eV, against a bar of 0.50 and 1.60 for predicting no change"}}, "known_limit": "Against 12 measured cases on GaN and SiC, ten of this method's conduction edges were within about 0.8 eV, as often high as low. MgO's was about 3 eV too low, and that of an oxide of Al and Ti 1.5 eV too high. So a change in the barrier for electrons between insulators was no better than predicting none.", "caveats": ["By our own rule, a cell is partly crystallised if its cations' strongest Bragg peak is over half a perfect crystal's. Glassy ones have 0.15 to 0.4 of it, and some lie between.", "The hybrid's gaps of these glasses can miss those of real films by about 2 eV either way. Silica's is 9.9 eV against a measured 8.9 (Afanas'ev and Stesmans, 2000), and MgO's barriers on GaN are 2.3 eV for holes and 0.1 for electrons, against a measured 1.2 and 2.8 (Supardan and colleagues, 2019)."], "quench_ps": 13.8, "partly_crystallised": false, "density_g_cm3": 6.104, "optical_permittivity_zz": 4.326, "gap_ev": {"r2scan": 3.407, "hse06": 4.622, "dielectric_dependent_pbe0": 5.206, "dielectric_dependent_pbe0_with_vibrations": 5.107}, "cations": {"Hf": {"anions_around": 6.412, "median_bond_angstrom": 2.108}, "Ti": {"anions_around": 5.471, "median_bond_angstrom": 1.937}}, "largest_force_left_ev_angstrom": 0.071, "structure_from_learned_potential": {"lattice_angstrom": [[11.059, 0.0, 0.0], [0.0, 11.059, 0.0], [0.0, 0.0, 11.059]], "sites_fractional": [["Hf", 0.0498, 0.4569, 0.4066], ["Hf", 0.6937, 0.9983, 0.9013], ["O", 0.4186, 0.5288, 0.5036], ["O", 0.248, 0.6749, 0.6618], ["Ti", 0.8608, 0.1281, 0.712], ["O", 0.9687, 0.8068, 0.3117], ["O", 0.4397, 0.594, 0.7939], ["Ti", 0.1863, 0.4643, 0.1951], ["O", 0.6036, 0.316, 0.1061], ["O", 0.6164, 0.8691, 0.0325], ["Hf", 0.3964, 0.3745, 0.4024], ["O", 0.8802, 0.0748, 0.8774], ["O", 0.333, 0.0603, 0.148], ["Ti", 0.8961, 0.4224, 0.6194], ["Ti", 0.9725, 0.8454, 0.6168], ["Hf", 0.7675, 0.2335, 0.1467], ["O", 0.8505, 0.7758, 0.5435], ["O", 0.2105, 0.6907, 0.9124], ["O", 0.289, 0.9883, 0.6152], ["O", 0.7968, 0.5574, 0.261], ["Hf", 0.5254, 0.7458, 0.3908], ["O", 0.4959, 0.7507, 0.5852], ["O", 0.999, 0.0702, 0.3827], ["O", 0.9545, 0.0056, 0.6514], ["O", 0.0514, 0.7541, 0.73], ["O", 0.5498, 0.4445, 0.3142], ["O", 0.1527, 0.1745, 0.6017], ["O", 0.2135, 0.3881, 0.3571], ["Hf", 0.2414, 0.9257, 0.0702], ["O", 0.3382, 0.3245, 0.5672], ["Ti", 0.1015, 0.5828, 0.6608], ["Ti", 0.4027, 0.6233, 0.6341], ["O", 0.0921, 0.2095, 0.8987], ["Ti", 0.3346, 0.1718, 0.6054], ["Ti", 0.7779, 0.7543, 0.0026], ["O", 0.3935, 0.3145, 0.2084], ["O", 0.3042, 0.225, 0.7744], ["O", 0.4771, 0.8649, 0.2374], ["O", 0.5346, 0.6488, 0.2208], ["Ti", 0.2037, 0.8062, 0.8048], ["Ti", 0.6224, 0.2384, 0.6191], ["O", 0.0132, 0.4076, 0.2253], ["O", 0.7011, 0.1236, 0.7585], ["O", 0.6724, 0.0878, 0.0697], ["Ti", 0.8972, 0.5055, 0.139], ["O", 0.8962, 0.6434, 0.0466], ["O", 0.0988, 0.8613, 0.509], ["O", 0.9366, 0.2776, 0.7183], ["O", 0.4106, 0.3823, 0.9654], ["O", 0.7753, 0.1506, 0.5513], ["Hf", 0.4576, 0.9254, 0.6476], ["O", 0.2197, 0.7774, 0.1728], ["Hf", 0.1566, 0.0329, 0.4787], ["Ti", 0.646, 0.9382, 0.1897], ["O", 0.0671, 0.9785, 0.1037], ["O", 0.1679, 0.942, 0.8991], ["Ti", 0.3883, 0.7161, 0.1665], ["O", 0.8068, 0.8818, 0.1364], ["O", 0.1747, 0.4604, 0.034], ["Hf", 0.937, 0.9693, 0.2299], ["O", 0.4309, 0.6128, 0.0233], ["O", 0.7332, 0.386, 0.596], ["O", 0.5557, 0.3227, 0.7441], ["O", 0.953, 0.2999, 0.4615], ["O", 0.4858, 0.1374, 0.9367], ["O", 0.3342, 0.54, 0.2062], ["O", 0.6606, 0.6259, 0.4453], ["Hf", 0.5038, 0.7525, 0.9021], ["Ti", 0.8595, 0.1777, 0.4115], ["Hf", 0.6978, 0.4446, 0.4178], ["O", 0.7904, 0.0742, 0.2791], ["O", 0.9377, 0.5458, 0.7115], ["O", 0.826, 0.3845, 0.0643], ["O", 0.3258, 0.1309, 0.4263], ["O", 0.3689, 0.831, 0.7814], ["O", 0.1934, 0.466, 0.7748], ["O", 0.0796, 0.4206, 0.5928], ["O", 0.4785, 0.9297, 0.4561], ["O", 0.578, 0.9024, 0.7951], ["O", 0.8771, 0.519, 0.4677], ["Hf", 0.4966, 0.4683, 0.1423], ["Hf", 0.1638, 0.7525, 0.3559], ["Hf", 0.2936, 0.5279, 0.9161], ["Ti", 0.0138, 0.0918, 0.9735], ["O", 0.6891, 0.8306, 0.3282], ["O", 0.9272, 0.1495, 0.101], ["O", 0.5418, 0.0785, 0.2585], ["O", 0.3427, 0.7193, 0.3618], ["O", 0.7706, 0.3001, 0.3185], ["O", 0.2329, 0.9389, 0.3391], ["Hf", 0.8174, 0.7066, 0.3797], ["Hf", 0.1301, 0.2932, 0.7387], ["O", 0.1082, 0.5943, 0.2727], ["O", 0.561, 0.2956, 0.479], ["Hf", 0.4774, 0.1768, 0.1185], ["O", 0.6599, 0.6648, 0.9349], ["Ti", 0.3985, 0.0046, 0.3303], ["Ti", 0.4461, 0.2681, 0.8511], ["O", 0.8105, 0.8592, 0.8848], ["O", 0.3891, 0.8285, 0.0252], ["O", 0.4942, 0.1116, 0.6365], ["O", 0.0963, 0.6223, 0.4953]]}, "structure_after_r2scan": {"lattice_angstrom": [[11.02, 0.366, 0.099], [0.366, 10.864, -0.218], [0.099, -0.218, 11.234]], "sites_fractional": [["Hf", 0.0232, 0.4699, 0.4211], ["Hf", 0.661, 0.9994, 0.894], ["O", 0.4857, 0.5004, 0.5225], ["O", 0.2491, 0.6083, 0.6503], ["Ti", 0.879, 0.105, 0.7012], ["O", 0.976, 0.8223, 0.2992], ["O", 0.4859, 0.5941, 0.767], ["Ti", 0.2036, 0.4417, 0.2336], ["O", 0.5977, 0.3214, 0.0985], ["O", 0.614, 0.866, 0.0313], ["Hf", 0.405, 0.3523, 0.4181], ["O", 0.9387, 0.0468, 0.8394], ["O", 0.3277, 0.0851, 0.141], ["Ti", 0.8799, 0.4229, 0.6434], ["Ti", 0.9935, 0.8036, 0.5848], ["Hf", 0.7614, 0.2464, 0.1561], ["O", 0.8444, 0.7986, 0.5239], ["O", 0.205, 0.692, 0.9138], ["O", 0.2877, 0.9927, 0.5978], ["O", 0.9005, 0.5669, 0.2945], ["Hf", 0.5233, 0.7522, 0.3715], ["O", 0.4845, 0.7449, 0.5569], ["O", 0.9936, 0.0738, 0.3721], ["O", 0.986, 0.9904, 0.61], ["O", 0.0561, 0.7619, 0.7338], ["O", 0.5392, 0.4354, 0.3173], ["O", 0.1536, 0.1845, 0.5932], ["O", 0.2272, 0.4142, 0.3954], ["Hf", 0.251, 0.9472, 0.0648], ["O", 0.3432, 0.3345, 0.5899], ["Ti", 0.0914, 0.5733, 0.6909], ["Ti", 0.4134, 0.6122, 0.6297], ["O", 0.0867, 0.2275, 0.9127], ["Ti", 0.3332, 0.1743, 0.5985], ["Ti", 0.7797, 0.7605, 0.9973], ["O", 0.3705, 0.3309, 0.2139], ["O", 0.2919, 0.2085, 0.7727], ["O", 0.4655, 0.873, 0.2232], ["O", 0.5344, 0.644, 0.2032], ["Ti", 0.1973, 0.812, 0.8124], ["Ti", 0.6279, 0.2246, 0.6286], ["O", 0.0519, 0.3827, 0.2513], ["O", 0.7177, 0.1077, 0.7626], ["O", 0.6609, 0.0914, 0.0667], ["Ti", 0.9489, 0.5062, 0.1369], ["O", 0.8936, 0.645, 0.0608], ["O", 0.1277, 0.8398, 0.4934], ["O", 0.9353, 0.2612, 0.7169], ["O", 0.3799, 0.3637, 0.9738], ["O", 0.7817, 0.1407, 0.5525], ["Hf", 0.4494, 0.9165, 0.6359], ["O", 0.2252, 0.7968, 0.1584], ["Hf", 0.1291, 0.0295, 0.4936], ["Ti", 0.6409, 0.9456, 0.1771], ["O", 0.0762, 0.9972, 0.1048], ["O", 0.1754, 0.9601, 0.9002], ["Ti", 0.3922, 0.7232, 0.1411], ["O", 0.8075, 0.8876, 0.1322], ["O", 0.1176, 0.4825, 0.0693], ["Hf", 0.9347, 0.9841, 0.2158], ["O", 0.4373, 0.6057, 0.0033], ["O", 0.7177, 0.3767, 0.6221], ["O", 0.5479, 0.3081, 0.7597], ["O", 0.9534, 0.3007, 0.4662], ["O", 0.4842, 0.1237, 0.9298], ["O", 0.3112, 0.553, 0.1552], ["O", 0.6694, 0.6318, 0.4091], ["Hf", 0.5119, 0.7304, 0.8847], ["Ti", 0.8551, 0.189, 0.4139], ["Hf", 0.6699, 0.449, 0.4533], ["O", 0.7878, 0.0968, 0.274], ["O", 0.9237, 0.5387, 0.7466], ["O", 0.8454, 0.3933, 0.1015], ["O", 0.3588, 0.1659, 0.4224], ["O", 0.3505, 0.8088, 0.7501], ["O", 0.1706, 0.4584, 0.8148], ["O", 0.0679, 0.4224, 0.6086], ["O", 0.4794, 0.9349, 0.4458], ["O", 0.5588, 0.8913, 0.7906], ["O", 0.8482, 0.5084, 0.5055], ["Hf", 0.488, 0.47, 0.1515], ["Hf", 0.1714, 0.7642, 0.327], ["Hf", 0.2545, 0.5218, 0.9665], ["Ti", 0.0218, 0.0952, 0.9646], ["O", 0.6808, 0.8397, 0.309], ["O", 0.9007, 0.1404, 0.0774], ["O", 0.5344, 0.0889, 0.2485], ["O", 0.3488, 0.7129, 0.3391], ["O", 0.7631, 0.3214, 0.3315], ["O", 0.2362, 0.9665, 0.3435], ["Hf", 0.8215, 0.7272, 0.3635], ["Hf", 0.121, 0.2925, 0.7488], ["O", 0.1279, 0.5927, 0.3065], ["O", 0.5723, 0.2729, 0.4866], ["Hf", 0.4723, 0.1828, 0.1076], ["O", 0.6756, 0.6632, 0.9242], ["Ti", 0.3959, 0.017, 0.3298], ["Ti", 0.4287, 0.2574, 0.847], ["O", 0.8008, 0.8723, 0.8867], ["O", 0.3896, 0.8308, 0.0039], ["O", 0.4928, 0.1024, 0.6418], ["O", 0.0374, 0.6355, 0.5364]]}, "run_times": ["r²SCAN and HSE06 on the channel's crystal in our DFT code (8 atoms): 8 s on 16 vCPUs (Intel Xeon).", "melt, quench and vibrations of the glass with PET-MAD, 6 runs (102 atoms): 2,140 to 2,190 s each on 4 vCPUs (AMD EPYC).", "r²SCAN relaxation of the glass in our DFT code, 6 runs (102 atoms): 198 to 529 s each on 16 vCPUs (AMD EPYC, Intel Xeon).", "levels of the glass in our DFT code, once with HSE06 and twice with dielectric-dependent PBE0, 6 runs (102 atoms): 435 to 1,007 s each on 16 vCPUs (AMD EPYC, Intel Xeon).", "melt and quench of the insulator on the channel with PET-MAD, 10 runs (276 atoms): 799 to 1,924 s each on 16 vCPUs (AMD EPYC, Intel Xeon).", "r²SCAN relaxation of the stack in our DFT code, 10 runs (372 atoms): 193 to 363 s each on 16 vCPUs (AMD EPYC, Intel Xeon)."]}